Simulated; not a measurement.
{"formula": "LaAuZn11", "space_group": "C2/m", "property": "relaxed structure and formation energy", "method": {"name": "r²SCAN", "program": "dft", "known_error": "On alloys and other crystals with few anions or none in our tests, it missed measured formation enthalpies by 0.05 eV per atom and volumes by 1.5% on average. Its competing phases and elements may have used any of our builds. Put on one zero, their energies agreed within 0.13 meV per atom in nine of ten, but about one magnetic run in fifty ended in another state."}, "notes": ["A learned potential took the relaxation's first steps, and DFT finished it. No distortion of lower symmetry was looked for, except any that an order of spins or orbitals brings, so the crystal may be unstable against one.", "The values with spin–orbit coupling rest on a further run, with no atom moved. All the others leave it out.", "The hull is built from a list of measured and predicted phases of these elements, in the same method. Most of those were relaxed by a learned potential and then loosely by DFT, which in a few left the potential's cell as it was.", "In our tests the cohesive energies of 22 transition metals missed by 0.4 eV per atom on average, and a compound carries its elements' errors in proportion.", "The states at the Fermi level are averaged over about 0.1 eV.", "A label such as Zn1 counts that element's sites, in the structure's order.", "The formation energy is relative to double hcp La, fcc Au and hcp Zn.", "Our list of phases has no other structure of this formula, so none was compared."], "structure": {"cell": {"a": 5.166, "b": 12.766, "c": 6.849, "beta": 112}, "sites": [["La", "2a", 0, 0, 0], ["Au", "2c", 0, 0, 0.5], ["Zn", "2d", 0, 0.5, 0.5], ["Zn", "4e", 0.25, 0.25, 0], ["Zn", "8j", 0.1062, 0.3854, 0.2232], ["Zn", "8j", 0.1842, 0.18, 0.3558]], "relaxed_in": "r²SCAN", "before_relaxation": {"source": "a calculated one from the Alexandria database", "space_group": "C2/m", "cell": {"a": 5.324, "b": 12.856, "c": 6.896, "beta": 112.28}, "sites": [["La", "2a", 0, 0, 0], ["Au", "2c", 0, 0, 0.5], ["Zn", "2d", 0, 0.5, 0.5], ["Zn", "4e", 0.25, 0.25, 0], ["Zn", "8j", 0.1047, 0.3866, 0.2206], ["Zn", "8j", 0.1808, 0.1799, 0.3549]]}}, "values": {"formation_energy_eV_per_atom": -0.246, "energy_above_hull_meV_per_atom": 52, "cohesive_energy_eV_per_atom": 2.06, "band_gap_eV": 0.0, "states_at_fermi_level_per_eV_per_atom": 0.25, "unenhanced_sommerfeld_coefficient_mJ_per_K2_per_mol_of_atoms": 0.58, "density_g_per_cm3": 8.37, "volume_Å3_per_atom": 16.11, "magnetic_order": "none", "formation_energy_with_spin_orbit_eV_per_atom": -0.25, "band_gap_with_spin_orbit_eV": 0.0, "states_at_fermi_level_with_spin_orbit_per_eV_per_atom": 0.25, "dimensions_of_bonding": 3, "is_polar": false, "nearest_neighbours_Å": {"Zn–Zn": 2.56, "Au–Zn": 2.58, "La–Zn": 3.22}, "neighbours": {"La": "18 Zn at 3.22 to 3.44 Å and 2 Au at 3.42 Å", "Au": "10 Zn (2 at 2.58, 4 at 2.64 and 4 at 2.80 Å) and 2 La at 3.42 Å [icosahedron]", "Zn1": "2 Au at 2.58 Å, 8 Zn (4 at 2.61 and 4 at 2.78 Å) and 2 La at 3.43 Å [icosahedron]", "Zn2": "10 Zn at 2.57 to 2.77 Å and 2 La at 3.44 Å [icosahedron]", "Zn3": "9 Zn at 2.57 to 2.93 Å, 1 Au at 2.64 Å and 2 La at 3.27 and 3.31 Å [distorted icosahedron]", "Zn4": "12 Zn at 2.56 to 3.22 Å, 1 Au at 2.80 Å and 1 La at 3.22 Å"}, "lowest_mixture_of_other_formulas": [{"formula": "LaZn13", "space_group": "Fm-3c", "share_of_atoms": 0.538, "formation_energy_eV_per_atom": -0.249, "structure_is_from": "the Materials Project"}, {"formula": "LaAu2Zn9", "space_group": "I4_1/amd", "share_of_atoms": 0.462, "formation_energy_eV_per_atom": -0.356, "structure_is_from": "Alexandria"}], "energy_above_that_mixture_meV_per_atom": 52}, "notes_on_the_results": {"notes": ["No lower state came from starting with parallel spins."]}, "run_times": {"relaxation_and_ground_state": ["The learned potential PET-MAD, first guess at the structure, which DFT may not use (13 atoms): 10 s on 4 vCPUs (AMD EPYC).", "r²SCAN single point, 2 runs (13 atoms): 13 s (48 k-points, spin-polarised) and 18 s (192 k-points, light settings) on 4 vCPUs (AMD EPYC).", "r²SCAN single point, 3 runs (13 atoms): from 11 s (192 k-points, spin-polarised, light settings) to 14 s (450 k-points) on 16 vCPUs (AMD EPYC), summing to 37 s.", "r²SCAN relaxation, 2 runs (13 atoms): 20 s (240 k-points, 5 steps) and 27 s (450 k-points, 4 steps) on 16 vCPUs (AMD EPYC).", "r²SCAN single point with band energies (13 atoms, 240 k-points, bands at 338 k-points): 20 s on 16 vCPUs (AMD EPYC).", "r²SCAN single point with density of states (13 atoms, 108 k-points, 864-point k-mesh for the density of states): 11 s on 16 vCPUs (AMD EPYC).", "r²SCAN+SOC single point with density of states (13 atoms, 108 k-points, 864-point k-mesh for the density of states): 93 s on 16 vCPUs (AMD EPYC).", "Together these used 58 vCPU-minutes."]}}